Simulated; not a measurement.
{"formula": "SrCu2GeSi", "space_group": "I4mm", "property": "surface energy and work function", "of": {"face": "(1 0 1)", "terminations": ["half a plane of Sr, with Cu at 0.96 Å and Ge at 1.47 Å beneath it as cut", "half a plane of Sr, with Cu at 0.98 Å and Si at 1.44 Å beneath it as cut"]}, "method": {"name": "r²SCAN on a slab", "program": "dft", "known_error": "In our r²SCAN tests, work functions were 0.2 eV too low on average and up to 0.7 (37 faces of 16 crystals), and five elements' mean surface energies within 21% of measurement; compounds' are untested."}, "notes": ["The surface stress is rough: in our test on one face of a metal, it went from 0.8 to 1.9 N/m with the mesh and the thickness.", "The cut leaves half of one plane on each side, and a face that ends in a whole plane can have very different values.", "The cut breaks 17.4 Sr–Cu (3.25 to 3.30 Å), 8.7 Cu–Cu (2.98 Å), 8.7 Sr–Ge (3.22 Å), 8.7 Sr–Si (3.25 Å), 4.4 Cu–Ge (2.48 Å) and 4.4 Cu–Si (2.41 Å) bonds per nm², for the two new faces together.", "The slab's two sides differ, so its energy and stress are their means, and any pair of numbers is in the order of the terminations.", "The slab is bare and stoichiometric. A learned potential (PET-OMat) chose its cut and starting positions, from which r²SCAN relaxed it, with its middle held. A reconstruction may have been missed, and no other thickness was tried."], "structure": {"cell": {"a": 4.21, "c": 10.047}, "sites": [["Sr", "2a", 0, 0, 0], ["Cu", "4b", 0, 0.5, 0.2464], ["Ge", "2a", 0, 0, 0.3778], ["Si", "2a", 0, 0, 0.6295]], "relaxed_in": "r²SCAN", "starting_structure": "a calculated one from the Open Quantum Materials Database", "slab": {"atoms": 40, "thickness_A": 15.5, "surface_cell": {"a": 5.84, "b": 8.34, "gamma": 109.6}}}, "values": {"mean_surface_energy_J_per_m2": 1.1, "work_function_eV": [2.41, 2.37], "mean_tensile_surface_stress_averaged_over_directions_N_per_m": 1.1, "outer_atoms_move_out_from_slab_middle_A": [{"Sr": -0.1}, {"Sr": -0.1}]}, "ground_state": {"method": "r²SCAN", "program": "dft", "energy_above_hull_meV_per_atom": 29, "magnetic_order": "none"}, "notes_on_the_results": {"notes": ["Another cut of this face gives 1.18 J/m², as the mean of its two sides."]}, "run_times": {"this_property": ["The learned potential PET-OMat, first guess at the structure, which DFT may not use (5 atoms): 11 s on 4 vCPUs (Intel Xeon).", "The learned potential PET-OMat, screening and relaxations of candidate slabs, 3 runs (at most 112 atoms): from 32 s (1 face) to 4.3 min (13 faces) on 16 vCPUs, summing to 5.5 min.", "r²SCAN relaxation in a fixed cell, 5 runs (cell with vacuum): from 75 s (30 atoms, 45 k-points, 4 steps) to 3.9 min (40 atoms, 35 k-points, 5 steps) on 16 vCPUs (Intel Xeon), summing to 12 min.", "r²SCAN single point, 7 runs: from 33 s (20 atoms, 169 k-points, cell with vacuum) to 3.2 min (30 atoms, 91 k-points, cell with vacuum) on 16 vCPUs, summing to 11 min.", "r²SCAN single point, 2 runs (5 atoms): 1.7 min (2,873 k-points) and 2.5 min (2,275 k-points) on 4 vCPUs (Intel Xeon).", "Together these used 7.7 vCPU-hours.", "These runs were for 5 cuts of its faces together."]}}